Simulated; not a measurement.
{"formula": "Y2Mo4O15", "space_group": "P2_1/c", "property": "relaxed structure and ground state", "method": {"name": "r²SCAN0", "program": "dft", "in_general": "The crystal is relaxed with density functional theory in a plane-wave PAW code, using r²SCAN0, a hybrid of r²SCAN with a quarter of exact exchange, with spin. DFT starts from a learned potential's guess (PET-MAD or PET-OMat) where that lies near the starting structure, and from the starting structure too where the guess goes far. A few collinear magnetic orders are tried wherever a moment survives, and the relaxation keeps the starting symmetry unless such an order lowers it. All this is at 0 K, for perfectly ordered crystals, without zero-point energy, spin–orbit coupling, a Hubbard U or long-range dispersion forces. Here r²SCAN relaxes each crystal first and searches its magnetic orders. r²SCAN0 then relaxes it again on a coarser k-mesh, and its energy is corrected to the usual mesh by the change that r²SCAN shows between the two. In HSE06, where we tested it, that leaves an error of about 2 meV per atom in an insulator, and up to 20 in a metal. Where both functionals give a crystal no moments and a gap of over 0.15 eV, and r²SCAN shows that the coarser mesh displaces its structure, that is corrected in the same way."}, "values": {"volume_Å3_per_atom": 15.71, "density_g_per_cm3": 4.03, "formation_energy_eV_per_atom": -2.554, "band_gap_eV": 6.04, "least_direct_gap_eV": 6.12, "magnetic_order": "none"}, "structure": {"cell": {"a": 6.791, "b": 9.551, "c": 10.546, "beta": 105.28}, "sites": [["Y", "4e", 0.29, 0.0234, 0.7248], ["Mo", "4e", 0.1195, 0.0955, 0.155], ["Mo", "4e", 0.4192, 0.7433, 0.9893], ["O", "2a", 0, 0, 0], ["O", "4e", 0.051, 0.0284, 0.2895], ["O", "4e", 0.1113, 0.2243, 0.6467], ["O", "4e", 0.2567, 0.6357, 0.3847], ["O", "4e", 0.2824, 0.6525, 0.0814], ["O", "4e", 0.3746, 0.0559, 0.1813], ["O", "4e", 0.3822, 0.1683, 0.9012], ["O", "4e", 0.4793, 0.1277, 0.6035]], "relaxed_in": "r²SCAN0", "starting_structure": "a measured one from the Crystallography Open Database", "before_relaxation": {"space_group": "P2_1/c", "cell": {"a": 6.819, "b": 9.591, "c": 10.53, "beta": 105.59}, "sites": [["Y", "4e", 0.2874, 0.023, 0.7232], ["Mo", "4e", 0.1211, 0.0951, 0.1561], ["Mo", "4e", 0.4183, 0.7432, 0.9887], ["O", "2a", 0, 0, 0], ["O", "4e", 0.0547, 0.028, 0.2933], ["O", "4e", 0.1112, 0.2242, 0.6464], ["O", "4e", 0.2545, 0.6345, 0.3824], ["O", "4e", 0.2776, 0.6528, 0.0796], ["O", "4e", 0.3781, 0.0569, 0.1832], ["O", "4e", 0.3824, 0.1682, 0.8995], ["O", "4e", 0.4782, 0.127, 0.6028]]}}, "measured": ["Measured at an unlisted temperature: a = 6.819 Å, b = 9.591 Å, c = 10.530 Å and β = 105.59° (Laufer et al., New Journal of Chemistry, 2013; COD 7054112). The relaxed volume is 0.5% smaller. In the measured cell, the relaxed fractional coordinates put every atom within 0.05 Å of its measured place."], "notes_on_the_results": {"notes": ["Relaxed Y₂Mo₄O₁₅: space group P2_1/c, 42 atoms in the primitive cell, 15.71 Å³ per atom, 4.03 g/cm³", "Neighbours: Y has 7 O at 2.25 to 2.36 Å. Mo1 has 5 O (4 at 1.72 to 1.86 and 1 at 2.51 Å) [MoO₄ tetrahedron, angles 103 to 116°]. Mo2 has 4 O (1 at 1.73, 2 at 1.74 and 1 at 1.77 Å) [MoO₄ tetrahedron]. O1 has 2 Mo at 1.86 Å (180° apart). O2, O3, O5, O6, O7 and O8 have 1 Mo at 1.72 to 1.74 Å and 1 Y at 2.25 to 2.36 Å. O4 has 2 Mo at 1.77 and 2.51 Å and 1 Y at 2.33 Å. The shortest Y–Mo distance is 3.53 Å and Mo–Mo 3.72 Å.", "Formation energy: −2.554 eV per atom, from hcp Y (space group P6_3/mmc, antiferromagnetic in the lowest state that our search found in r²SCAN0, unlike the real metal), bcc Mo (space group Im-3m) and O₂ molecules.", "Magnetism: no moments.", "r²SCAN had relaxed the crystal to 15.93 Å³ per atom.", "Band gap (r²SCAN0): 6.04 eV, indirect, from the zone-boundary point k = (0.5, 0, 0) to Γ. The least direct gap is 6.12 eV, at the zone-boundary point k = (0.5, 0, 0). On this structure r²SCAN's gap is 3.93 eV, and its least direct gap is 4.01 eV. Here k is in the reciprocal axes of the conventional cell."]}, "run_times": {"this_calculation": ["The learned potential PET-MAD, first guess at the structure, which DFT may not use (42 atoms): 17 s on 4 vCPUs (AMD EPYC).", "r²SCAN single point, 3 runs (42 atoms): from 14 s (6 k-points) to 1.8 min (60 k-points) on 4 vCPUs, summing to 2.9 min.", "r²SCAN single point (42 atoms, 60 k-points): 19 s on 16 vCPUs (AMD EPYC).", "r²SCAN relaxation (42 atoms, 20 k-points, 5 steps): 42 s on 4 vCPUs (Intel Xeon 6975P-C).", "r²SCAN0 relaxation (42 atoms, 6 k-points, 6 steps): 81 s on 16 vCPUs (AMD EPYC).", "r²SCAN single point with band energies, 2 runs (42 atoms, 20 k-points): 12 s (bands at 10 k-points) and 20 s (bands at 47 k-points) on 16 vCPUs.", "r²SCAN0 single point with band energies (42 atoms, 12 k-points, bands at 2 k-points): 53 s on 32 vCPUs (AMD EPYC).", "Together these used 79 vCPU-minutes."]}}